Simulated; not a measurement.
{"material": "amorphous La₇₂Al₂₈ oxide", "family": "amorphous high-κ oxides", "design": {"base": "La", "second": "Al", "second_percent": 28, "third": null, "third_percent": 0, "fourth": null, "fourth_percent": 0, "nitrogen": 0}, "nominal_atomic_percent": {"Al": 11.2, "La": 28.8, "O": 60.0}, "method": "One cell of this glass, which learned potentials quenched from the melt and DFT then relaxed. One cell's values scatter about the glass's. Springs kept the hot anions from pairing. So fast a quench leaves more disorder than a real glass has, and the composition may really crystallise or unmix. VASP then calculated the cells in r²SCAN+rVV10 at one k-point, without spin. A cell counts as relaxed if no force is over 0.15 eV/Å. A learned potential proposes how the ions follow a strain or a field, and directions in which it slides are pinned. That can leave one cell's modulus a fifth too high. The moduli are Voigt's averages, an upper bound. Neighbours are counted within 1.32 times the cation's usual distance to its three nearest anions, and their means are over the cations. The mean bond length averages each kind of bond's median. The formation energy is from the elements' crystals and molecules, whose runs had their own cutoff and k-meshes, with no correction. The electrons' responses are plain r²SCAN's. The spectrum is of independent electrons on a finer mesh, with the empty bands raised by HSE06's shift. Tauc's line is fitted where α is 30,000 to 200,000 per cm, and no gap is given where it ends well below the cells' lowest transitions. The index is at 633 nm, from ε∞ in a finite field, with that spectrum's dispersion.", "check_against_measurements": {"summary": "Against measurements on dense films and bulk glasses of oxides and oxynitrides, this method's mean error, and its root-mean-square error in a change, were: density 1% low and 5% (45 cases); Young's modulus 18% low and 21% (29 cases); index 1% high and 3% (34 cases); dielectric constant κ 3% low and 37% (76 cases); Tauc gap 13% low and 23% (31 cases, and 1 with no value). Over amorphous materials of all sorts, they were 1% high and 2% for 50 bond lengths, and 1% high and 13% for 53 coordination numbers. No formation energy or thermal conductivity was compared.", "properties": {"density": {"bar": "met", "least_change_taken_as_resolved": "12%"}, "Young's modulus": {"bar": "missed, with an error in a change of 21% (23% among films), against a bar of 11% and 64% for predicting no change", "least_change_taken_as_resolved": "26%"}, "refractive index": {"bar": "missed, with an error in a change of 4.1% among films, against a bar of 3.5% and 19% for predicting no change", "least_change_taken_as_resolved": "7%"}, "dielectric constant κ": {"bar": "missed, with an error in a change of 37% (45% among films), against a bar of 15% and 90% for predicting no change", "least_change_taken_as_resolved": "57%"}, "Tauc gap": {"bar": "missed, with an error in a change of 23%, against a bar of 9% and 39% for predicting no change", "least_change_taken_as_resolved": "26%"}, "mean bond length": {"bar": "missed, with an error in a change of 2.7% among films, against a bar of 2% and 22% for predicting no change", "least_change_taken_as_resolved": "4%"}, "mean coordination number": {"bar": "missed, with an error in a change of 13% (15% among films), against a bar of 10% and 69% for predicting no change", "least_change_taken_as_resolved": "17%"}}}, "known_limit": "In the comparison with measurements, five of nine films with much La or Zr had a calculated κ of 1.6 to 1.8 times the measured one, though two of LaLuO₃ had a third too little. So a rise in κ that comes from adding either may not be real.", "atoms_in_the_cell": {"Al": 11, "La": 29, "O": 60}, "density_g_per_cm3": 5.66, "youngs_modulus_gpa": 81.082, "mean_coordination": 6.025, "mean_bond_length_angstrom": 2.354, "formation_energy_ev_per_atom": -3.584, "static_dielectric_constant": 21.572, "refractive_index": 1.99, "tauc_gap_ev": 5.515, "bulk_modulus_gpa": 84.694, "shear_modulus_gpa": 30.245, "electronic_dielectric_constant": 3.852, "hse06_gap_between_levels_at_gamma_ev": 5.368, "failures": [], "structure_from_the_learned_potential": {"cubic_cell_side_angstrom": 11.587, "positions_angstrom": {"Al": [[2.85, 1.935, 0.132], [4.175, 7.075, 1.958], [0.04, 5.714, 8.51], [7.853, 11.49, 1.061], [3.847, 10.045, 4.654], [4.77, 6.291, 5.102], [2.524, 6.09, 7.091], [0.35, 0.746, 8.411], [9.591, 8.973, 11.525], [9.029, 3.886, 8.514], [8.579, 2.762, 11.452]], "La": [[10.186, 10.062, 7.137], [5.442, 0.485, 2.916], [9.66, 2.943, 2.815], [6.972, 9.232, 5.655], [4.514, 8.428, 8.235], [4.045, 10.318, 11.34], [9.72, 10.69, 3.562], [5.693, 2.173, 10.575], [6.133, 4.462, 2.713], [6.736, 8.466, 2.065], [10.102, 6.381, 1.78], [8.233, 0.14, 9.123], [1.515, 8.774, 1.918], [2.396, 3.234, 8.814], [0.861, 7.926, 5.365], [3.476, 5.868, 10.806], [1.683, 4.934, 3.138], [8.438, 7.698, 8.67], [4.456, 0.463, 7.616], [5.788, 4.99, 7.867], [8.504, 5.516, 5.196], [0.005, 3.703, 11.194], [7.716, 1.677, 5.779], [1.332, 0.927, 3.418], [11.309, 3.066, 6.097], [3.871, 3.032, 5.219], [11.492, 0.037, 0.097], [7.205, 5.619, 11.08], [0.948, 8.559, 9.675]], "O": [[1.397, 1.697, 7.327], [5.687, 4.771, 5.308], [4.259, 2.962, 7.552], [9.746, 9.596, 9.889], [11.488, 4.432, 1.815], [4.932, 10.539, 9.265], [2.185, 7.781, 7.375], [3.592, 5.589, 8.356], [9.233, 10.404, 0.931], [3.429, 1.417, 10.03], [0.482, 1.637, 9.937], [5.49, 7.228, 6.376], [8.422, 2.743, 9.679], [1.051, 5.129, 7.141], [4.063, 8.762, 1.533], [1.436, 1.555, 1.114], [7.781, 3.332, 4.038], [5.561, 1.391, 5.167], [11.237, 9.778, 5.211], [10.235, 0.781, 7.805], [10.027, 2.014, 0.598], [10.651, 1.487, 4.285], [10.463, 4.607, 4.517], [5.371, 4.34, 10.12], [7.673, 9.748, 7.916], [5.446, 9.909, 3.828], [2.554, 3.631, 11.27], [11.122, 8.232, 0.447], [0.227, 10.795, 2.331], [6.578, 1.231, 8.066], [10.922, 7.299, 8.247], [8.393, 7.699, 0.208], [8.853, 3.545, 6.787], [1.71, 10.163, 11.482], [8.068, 5.968, 2.838], [3.346, 0.095, 4.082], [9.325, 4.552, 0.062], [0.615, 10.588, 8.479], [5.387, 6.295, 0.914], [1.067, 5.769, 9.955], [8.051, 5.318, 8.729], [7.972, 0.674, 2.643], [3.068, 5.854, 5.414], [8.222, 8.926, 3.609], [7.056, 3.356, 0.681], [4.415, 10.075, 6.343], [2.534, 8.957, 4.205], [8.62, 7.584, 6.356], [7.712, 0.973, 11.285], [6.341, 10.583, 1.071], [3.213, 8.172, 10.195], [2.622, 6.434, 1.532], [1.564, 3.014, 4.57], [4.309, 1.255, 0.897], [5.035, 6.811, 3.465], [0.347, 7.084, 3.235], [8.566, 11.071, 5.625], [10.734, 4.215, 8.745], [6.133, 7.056, 9.32], [3.953, 3.81, 3.078]]}}, "structure_relaxed_by_dft": {"cubic_cell_side_angstrom": 11.574, "positions_angstrom": {"Al": [[2.858, 1.95, 0.17], [4.18, 7.074, 1.956], [0.041, 5.692, 8.53], [7.851, 11.471, 1.05], [3.873, 10.06, 4.622], [4.752, 6.281, 5.096], [2.507, 6.088, 7.088], [0.323, 0.767, 8.408], [9.573, 8.968, 11.5], [9.009, 3.882, 8.509], [8.568, 2.731, 11.43]], "La": [[10.193, 10.057, 7.124], [5.477, 0.52, 2.912], [9.613, 2.972, 2.788], [6.97, 9.193, 5.639], [4.549, 8.429, 8.244], [4.073, 10.362, 11.331], [9.714, 10.675, 3.554], [5.683, 2.167, 10.555], [6.105, 4.45, 2.692], [6.731, 8.461, 2.05], [10.094, 6.39, 1.796], [8.184, 0.081, 9.102], [1.533, 8.761, 1.863], [2.404, 3.22, 8.814], [0.94, 7.981, 5.32], [3.486, 5.875, 10.79], [1.692, 4.934, 3.139], [8.414, 7.691, 8.67], [4.499, 0.452, 7.557], [5.795, 4.979, 7.845], [8.448, 5.506, 5.184], [0.01, 3.693, 11.201], [7.758, 1.66, 5.758], [1.31, 0.922, 3.426], [11.28, 3.092, 6.087], [3.864, 2.984, 5.204], [11.485, 0.026, 0.09], [7.211, 5.596, 11.08], [0.96, 8.557, 9.669]], "O": [[1.372, 1.716, 7.328], [5.652, 4.752, 5.291], [4.263, 2.953, 7.548], [9.695, 9.635, 9.879], [11.482, 4.447, 1.818], [4.96, 10.56, 9.256], [2.167, 7.78, 7.384], [3.601, 5.588, 8.33], [9.217, 10.369, 0.953], [3.423, 1.404, 10.069], [0.473, 1.635, 9.941], [5.504, 7.195, 6.374], [8.365, 2.753, 9.669], [1.046, 5.109, 7.153], [4.09, 8.754, 1.505], [1.433, 1.562, 1.131], [7.73, 3.321, 4.02], [5.579, 1.368, 5.184], [11.254, 9.822, 5.218], [10.197, 0.791, 7.801], [10.009, 1.977, 0.605], [10.577, 1.505, 4.282], [10.421, 4.633, 4.509], [5.368, 4.328, 10.116], [7.551, 9.69, 7.921], [5.465, 9.92, 3.804], [2.569, 3.639, 11.283], [11.115, 8.238, 0.4], [0.232, 10.768, 2.328], [6.599, 1.23, 8.008], [10.89, 7.275, 8.329], [8.377, 7.693, 0.174], [8.804, 3.563, 6.78], [1.732, 10.177, 11.475], [8.05, 5.931, 2.79], [3.346, 0.133, 4.108], [9.318, 4.513, 0.073], [0.592, 10.595, 8.494], [5.393, 6.277, 0.924], [1.099, 5.723, 9.949], [8.039, 5.32, 8.728], [7.95, 0.654, 2.643], [3.04, 5.876, 5.399], [8.248, 8.866, 3.591], [7.059, 3.31, 0.713], [4.411, 10.037, 6.316], [2.57, 8.981, 4.138], [8.602, 7.553, 6.361], [7.712, 0.951, 11.252], [6.332, 10.574, 1.046], [3.215, 8.18, 10.187], [2.63, 6.432, 1.535], [1.543, 3.017, 4.569], [4.321, 1.271, 0.931], [5.031, 6.816, 3.465], [0.356, 7.105, 3.221], [8.553, 11.016, 5.632], [10.717, 4.19, 8.739], [6.107, 7.029, 9.325], [3.931, 3.774, 3.073]]}}, "run_times": ["melt and quench on the learned potential PET-MAD-S 1.6, 3 runs (100 atoms): 7,388 to 7,962 s each on 4 vCPUs (AMD EPYC).", "r²SCAN+rVV10 relaxation in VASP, 6 runs (100 atoms): 562 to 898 s each on 16 vCPUs (AMD EPYC, Intel Xeon).", "r²SCAN response to a field in VASP, 4 runs (100 atoms): 1,899 to 4,425 s each on 16 vCPUs (AMD EPYC, Intel Xeon).", "a step, with no result: 5,065 s on 16 vCPUs (AMD EPYC).", "r²SCAN+rVV10 force constants in VASP, 4 runs (100 atoms): 1,024 to 1,398 s each on 16 vCPUs (AMD EPYC, Intel Xeon).", "r²SCAN+rVV10 elastic constants in VASP, 5 runs (100 atoms): 1,385 to 4,356 s each on 16 vCPUs (AMD EPYC).", "HSE06 levels in VASP, 4 runs (100 atoms): 347 to 497 s each on 16 vCPUs (AMD EPYC, Intel Xeon).", "r²SCAN optical spectrum in VASP, 4 runs (100 atoms): 910 to 1,988 s each on 16 vCPUs (AMD EPYC, Intel Xeon).", "melt and quench on the learned potential PET-MAD-S 1.6 (with VASP's single points, to correct its pressure), 3 runs (100 atoms): 7,757 to 8,150 s each on 4 vCPUs (AMD EPYC).", "r²SCAN+rVV10 elastic constants in VASP, with no result: 2,578 s on 16 vCPUs (AMD EPYC)."]}